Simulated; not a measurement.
{"formula": "LaAg8In3", "space_group": "P3m1", "property": "optical response and colour of a metal", "method": {"name": "r²SCAN", "program": "dft", "known_error": "In our tests on 21 metals, its reflectance near 633 nm missed the measured one by 4 percentage points in the median, but by 19 to 28 in copper, TiN and AuAl₂, and in an earlier test by 38 in VN."}, "notes": ["The spectrum is that of independent particles, without local fields or spin–orbit coupling. The free electrons' damping isn't calculated, but taken as 0.1 eV. The transitions between bands are smeared by 0.1 eV, and their lifetimes, which would smooth peaks and dips, are left out.", "A reflectance is a flat surface's at normal incidence, and the colour is that of its mirror reflection in daylight. They and ε are means over polarisations. The film is free-standing and has that mean ε, and the sunlight is AM1.5G. The sphere is far smaller than the wavelength, and a value for a range is a mean over photon energy.", "r²SCAN puts the filled d bands of Ag too high, so any transitions from them begin too low, in a true metal by some tenths of an eV. r²SCAN misplaces the f levels of La, so the transitions from or to them are unreliable.", "The lowest plasmon is taken as the first energy at which ε₁ rises through zero with an ε₂ under 2, or under 5 if that zero is sharp. The strongest peak of energy loss can lie far higher. Over 8 eV ε₁ often grazes zero, so the plasmon can be many eV wide, and another zero could have counted. Its energy hasn't been tested against measurement."], "values": {"unscreened_plasma_energy_of_free_electrons_eV": 3.48, "polarisation_of_plasmon_and_onset": "none, as they are those of the mean ε", "lowest_plasmon_eV": 9.61, "interband_onset_eV": null, "reflectance_percent": {"450 nm": 71, "550 nm": 73, "633 nm": 75, "650 nm": 76}, "permittivity_at_633_nm": {"ε1": -19, "ε2": 18}, "interband_ε2": {"0.5 eV": 145, "0.75 eV": 102, "1 eV": 67, "1.25 eV": 55, "1.5 eV": 36, "2 eV": 17, "3 eV": 6.8, "5 eV": 3.7}, "plasmonic_quality_−ε1/ε2_at_633_nm": 1.0, "colour_CIELAB": {"L*": 89, "a*": 0, "b*": 2, "C*": 2}, "sunlight_absorbed_by_an_opaque_piece_percent": 25, "daylight_through_a_10_nm_film_percent": 24, "width_of_hyperbolic_range_eV": 0.0, "absorption_of_a_small_sphere_in_water_um2_per_um3": {"400 to 700 nm": 16, "700 to 1350 nm": 2.6}, "mean_interband_ε2_from_800_to_2500_nm": 77}, "structure": {"cell": {"a": 5.603, "c": 9.114}, "sites": [["La", "1a", 0, 0, 0], ["Ag", "1b", "1/3", "2/3", 0.0731], ["Ag", "1b", "1/3", "2/3", 0.5698], ["Ag", "3d", 0.1639, 0.8361, 0.3247], ["Ag", "3d", 0.5027, 0.4973, 0.8136], ["In", "1a", 0, 0, 0.6192], ["In", "1c", "2/3", "1/3", 0.1446], ["In", "1c", "2/3", "1/3", 0.5121]], "relaxed_in": "r²SCAN", "starting_structure": "a calculated one from the Alexandria database"}, "ground_state": {"method": "r²SCAN", "program": "dft", "energy_above_hull_meV_per_atom": 91, "magnetic_order": "none"}, "notes_on_the_results": {"notes": ["The mean ε₁ first rises through zero at 0.26 eV, but with an ε₂ of 183 that is too damped to count as a plasmon. The lowest zero that is sharp, or has little loss, is the plasmon at 9.61 eV.", "The mean ε₂ of the transitions between bands is already over 1 at 0.3 eV, the lowest energy that is looked at, so no onset is given. A clear window, in which it stays under 1 just above the plasmon, is looked for only where the plasmon lies under 5 eV.", "At 633 nm, depending on the polarisation, it reflects 73% across c and 79% along c, a contrast of 6 points.", "The absorption of a small sphere of it in water has no strong, clear peak between 0.5 and 5 eV, but rises to 122 μm² per μm³ by 5 eV. The sphere's plasmon needs ε₁ near −3.5 and a small ε₂.", "From 0.44 eV to 0.61 eV, ε₁ is negative for one polarisation and positive for another. But to count as hyperbolic it has to be larger in size than ε₂ in both, and no such range is 0.05 eV wide. Within that stretch it comes nearest at 0.55 eV, where ε is −16 + 132i across c and 23 + 167i along c."]}, "run_times": {"this_property": ["r²SCAN single point with independent-particle optics (12 atoms, 288 k-points, 185 bands, k·p interpolation between the k-points): 2.2 min on 4 vCPUs (AMD EPYC)."]}}